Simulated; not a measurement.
{"formula": "RuAsO4", "space_group": "I4_1md", "property": "relaxed structure and formation energy", "method": {"name": "r²SCAN", "program": "dft", "known_error": "On oxides and halides in our tests, it missed measured formation enthalpies by 0.07 eV per atom and volumes by 1% on average. Its competing phases and elements may have used any of our builds. Put on one zero, their energies agreed within 0.13 meV per atom in nine of ten, but about one magnetic run in fifty ended in another state."}, "notes": ["A learned potential took the relaxation's first steps, and DFT finished it. No distortion of lower symmetry was looked for, except any that an order of spins or orbitals brings, so the crystal may be unstable against one.", "The hull is built from a list of measured and predicted phases of these elements, in the same method. Most of those were relaxed by a learned potential and then loosely by DFT, which in a few left the potential's cell as it was.", "In our tests the cohesive energies of 22 transition metals missed by 0.4 eV per atom on average, and a compound carries its elements' errors in proportion.", "A label such as O1 counts that element's sites, in the structure's order.", "The formation energy is relative to hcp Ru, black As (not its usual form) and O₂ molecules.", "Our list of phases has no other structure of this formula, so none was compared.", "Without a U, r²SCAN can turn an insulating oxide or halide with moments into a metal.", "The calculation leaves out spin–orbit coupling, which is strong on Ru, and can change or remove the moments, and with them the order and any gap.", "r²SCAN can give a metal moments that are too large, or that the real one lacks, and can choose the wrong order."], "caution": "Some of these results are doubtful; see the notes after them.", "structure": {"cell": {"a": 6.345, "c": 6.021}, "sites": [["Ru", "4a", 0, 0, 0], ["As", "4a", 0, 0, 0.4878], ["O", "8b", 0, 0.1921, 0.7235], ["O", "8b", 0, 0.191, 0.2558]], "relaxed_in": "r²SCAN", "before_relaxation": {"source": "a calculated one from the Alexandria database", "space_group": "I4_1md", "cell": {"a": 6.464, "c": 6.13}, "sites": [["Ru", "4a", 0, 0, 0], ["As", "4a", 0, 0, 0.4938], ["O", "8b", 0, 0.1941, 0.7316], ["O", "8b", 0, 0.1945, 0.2469]]}}, "values": {"formation_energy_eV_per_atom": -1.175, "energy_above_hull_meV_per_atom": 40, "cohesive_energy_eV_per_atom": 4.6, "band_gap_eV": 0.0, "states_at_fermi_level_per_eV_per_atom": 0.09, "unenhanced_sommerfeld_coefficient_mJ_per_K2_per_mol_of_atoms": 0.21, "density_g_per_cm3": 6.58, "volume_Å3_per_atom": 10.1, "magnetic_order": "antiferromagnetic", "kind_of_order_is_decided_in_this_method": true, "net_moment_μB_per_formula_unit": 0.0, "dimensions_of_bonding": 3, "is_polar": true, "nearest_neighbours_Å": {"As–O": 1.85, "Ru–O": 1.96}, "neighbours": {"Ru": "6 O (4 at 1.96 and 2 at 2.06 Å) [RuO₆ octahedron, angles 72 to 106°]", "As": "6 O (2 at 1.85, 2 at 1.87 and 2 at 1.96 Å) [AsO₆ octahedron, angles 81 to 98°]", "O1": "2 As at 1.87 and 1.96 Å and 1 Ru at 2.06 Å", "O2": "1 As at 1.85 Å and 2 Ru at 1.96 Å"}, "shortest_distances_of_other_pairs_Å": {"Ru–Ru": 3.51}, "lowest_mixture_of_other_formulas": [{"formula": "AsO2", "space_group": "Pnma", "share_of_atoms": 0.5, "formation_energy_eV_per_atom": -1.238, "structure_is_from": "the Materials Project"}, {"formula": "RuO2", "space_group": "P4_2/mnm", "share_of_atoms": 0.5, "formation_energy_eV_per_atom": -1.193, "structure_is_from": "the Materials Project"}], "energy_above_that_mixture_meV_per_atom": 40}, "notes_on_the_results": {"notes": ["The states at the Fermi level are averaged over about 0.1 eV. Its bands overlap so little that this average may be what gives it most of them, so they and the Sommerfeld coefficient are only rough.", "Through its 6 O, Ru shares edges with 2 As, and corners with 4 Ru (Ru–O–Ru 127°) and 4 As. Through its 6 O, As shares edges with 2 Ru, and corners with 4 Ru and 4 As (As–O–As 133°).", "It has no gap, as the valence and conduction bands overlap, by at least 0.14 eV."]}, "run_times": {"relaxation_and_ground_state": ["The learned potential PET-MAD, first guess at the structure, which DFT may not use (12 atoms): 16 s on 4 vCPUs (AMD EPYC).", "r²SCAN single point, 4 runs (12 atoms): from 10 s (6×6×6 k-mesh, light settings) to 20 s (6×6×6 k-mesh, spin-polarised, light settings) on 4 vCPUs (AMD EPYC), summing to 64 s.", "r²SCAN single point, 6 runs (spin-polarised): from 13 s (24 atoms, 108 k-points, light settings) to 23 s (12 atoms, 9×9×9 k-mesh) on 16 vCPUs (AMD EPYC), summing to 1.8 min.", "r²SCAN relaxation, 2 runs (12 atoms, 7×7×7 k-mesh, spin-polarised): 17 s (6 steps) and 17 s (5 steps) on 16 vCPUs (AMD EPYC).", "r²SCAN single point with band energies, 4 runs (12 atoms, 9×9×9 k-mesh, spin-polarised): from 18 s (bands at 33 k-points) to 76 s (bands at 1,035 k-points) on 16 vCPUs (AMD EPYC), summing to 2.6 min.", "Together these used 85 vCPU-minutes."]}}